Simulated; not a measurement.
{"formula": "Na2TlMnCl8", "space_group": "P-1", "property": "magnetic ground state among collinear orders", "method": {"name": "r²SCAN+U+rVV10 (U = 1.7 eV on Mn)", "program": "dft", "known_error": "On oxides and halides with a U in our tests, it told rightly whether a magnet has a net moment or is an antiferromagnet in 158 of 184, missed measured ordered moments by 0.3 μB on average, and gave an order to 10 of 11 that really have none. Its competing phases and elements may have used any of our builds. Put on one zero, their energies agreed within 0.13 meV per atom in nine of ten, but about one magnetic run in fifty ended in another state."}, "notes": ["The moments are spins alone, and a site's is that within a sphere whose radius is about 0.4 of its atom's shortest bond.", "A label such as Cl1 counts that element's sites, in the structure's order.", "The values with spin–orbit coupling rest on a further run, with no atom moved and the spins started along c. All the others leave it out.", "In our tests on five chlorides and bromides, the gap in r²SCAN with a U was up to 1.5 eV too narrow."], "caution": "Some of these results are doubtful; see the notes after them.", "structure": {"cell": {"a": 6.059, "b": 6.865, "c": 7.69, "alpha": 89.51, "beta": 89.22, "gamma": 68.76}, "sites": [["Na", "2i", 0.3739, 0.4744, 0.7454], ["Tl", "1a", 0, 0, 0], ["Mn", "1b", 0, 0, 0.5], ["Cl", "2i", 0.0561, 0.2447, 0.7524], ["Cl", "2i", 0.0893, 0.2053, 0.2845], ["Cl", "2i", 0.3883, 0.7904, 0.513], ["Cl", "2i", 0.4236, 0.7721, 0.9752]], "relaxed_in": "r²SCAN+U+rVV10 (U = 1.7 eV on Mn)", "starting_structure": "a calculated one from the Alexandria database"}, "values": {"magnetic_order": "ferromagnetic", "kind_of_order_is_decided_in_this_method": false, "net_moment_μB_per_formula_unit": 4.0, "magnetisation_T": 0.16, "site_moments_μB": {"Mn": 3.76, "Cl1": 0.03, "Cl2": -0.04, "Cl3": -0.04}, "with_spin_orbit": {"sizes_of_spin_moments_μB": {"Mn": 3.76}, "net_spin_moment_μB_per_formula_unit": 4.0}, "without_it_on_the_same_k_points": {"sizes_of_spin_moments_μB": {"Mn": 3.76}, "net_spin_moment_μB_per_formula_unit": 4.0}, "list_of_orders": [{"order": "parallel spins", "energy_meV_per_magnetic_atom": 0}, {"order": "spins opposed in none of the Mn–Mn pairs at 6.06 Å, none at 6.87 Å and all at 7.69 Å", "energy_meV_per_magnetic_atom": 0.3}, {"order": "spins opposed in half of the Mn–Mn pairs at 6.06 Å, half at 6.87 Å and all at 7.69 Å", "energy_meV_per_magnetic_atom": 1.0}, {"order": "spins opposed in all of the Mn–Mn pairs at 6.06 Å, none at 6.87 Å and none at 7.69 Å", "energy_meV_per_magnetic_atom": 1.2}]}, "ground_state": {"method": "r²SCAN+U+rVV10", "program": "dft", "energy_above_hull_meV_per_atom": 25}, "notes_on_the_results": {"notes": ["By their coarse meshes of k-points, the list's energies can be several meV off.", "The magnetic order is undecided, since the lowest states are too close to rank with confidence. One of them has opposed spins and no net moment, and the values are for another.", "This is the lowest state found from 13 collinear starts. The list's distances and energies, per Mn, are from rougher runs with fewer k-points, on the structure relaxed from parallel spins. With the full k-points, and relaxed only where that promised a gain, the best other state lies 0.3 meV per Mn higher. In the rougher runs, an opposed order at +1.6 meV per Mn has a gap in r²SCAN+U+rVV10 that is 0.12 eV wider than parallel spins'. The list leaves out further states, from +1.3 up.", "The electrons with a U may settle in several states, and this is the lowest that a search found in this cell."]}}